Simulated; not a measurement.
{"formula": "BiSe2", "space_group": "C2/m", "property": "band gap", "method": {"name": "HSE06, without phonons or spin–orbit coupling, but for the values that name the coupling", "program": "dft", "known_error": "In our tests on 56 compounds of Tl, Pb or Bi, HSE06 without spin–orbit coupling missed the measured gap by 0.5 eV on average, and was usually too wide."}, "notes": ["HSE06's band edges were sought on its k-mesh, at points where the ground state's bands lie at or near their edges, and where its own levels pointed to a narrower gap. So a place that symmetry doesn't fix is usually taken from those bands, and is only rough.", "The change that spin–orbit coupling makes to the gap is from HSE06 made self-consistent with it.", "The gap with the coupling is the one to compare with measurement.", "In our tests on 16 gaps under 4 eV, HSE06 with the coupling was 0.2 eV narrower than measured on average, and it can be 1 eV narrower in an ionic crystal.", "Coordinates of k are in the reciprocal axes of the conventional cell.", "The remaining notes are on the crystal's structure and ground state.", "The ground state's two gaps alone don't show whether spin–orbit coupling has inverted the bands."], "caution": "Some of these results are doubtful; see the notes after them.", "structure": {"cell": {"a": 11.213, "b": 4.103, "c": 8.035, "beta": 107.4}, "sites": [["Bi", "4i", 0.1013, 0, 0.3275], ["Se", "4i", 0.351, 0, 0.3911], ["Se", "4i", 0.3903, 0, 0.9299]], "relaxed_in": "r²SCAN+rVV10", "starting_structure": "a calculated one from the Alexandria database"}, "values": {"band_gap_eV": 1.03, "gap_type": "indirect", "valence_top_at": "zone-boundary point k = (1, 0, −0.5)", "conduction_bottom_at": "near k = (0.85, 0, −0.34)", "least_direct_gap_eV": 1.08, "least_direct_gap_at": "near k = (0.89, 0, −0.39)", "band_gap_with_spin_orbit_eV": 0.45, "gap_type_with_spin_orbit": "direct, or nearly so", "least_direct_gap_with_spin_orbit_eV": 0.45}, "ground_state": {"method": "r²SCAN+rVV10", "program": "dft", "energy_above_hull_meV_per_atom": 37, "band_gap_eV": 0.78, "band_gap_with_spin_orbit_eV": 0.28, "magnetic_order": "none"}, "notes_on_the_results": {"notes": ["At their nearest, the two edges' k-points lie 0.14 Å⁻¹ apart.", "In so narrow a gap the coupling may have inverted the bands, which this calculation doesn't check.", "The remaining notes are on the crystal's structure and ground state.", "The crystal's relaxation moved far from the starting structure.", "The crystal's relaxation began in space group P-1 with 6 atoms in the primitive cell, and ended within 0.03 Å of the higher symmetry of space group C2/m.", "Another structure of this formula, one from the Materials Project in space group C2/m too but with its atoms arranged differently, lies 22 meV per atom below the crystal."]}, "run_times": {"this_property": ["HSE06 single point with band energies, 3 runs (6 atoms): from 18 s (30 k-points, bands at 11 k-points) to 31 s (105 k-points, bands at 11 k-points) on 16 vCPUs (AMD EPYC), summing to 72 s.", "HSE06+SOC single point with band energies, 2 runs (6 atoms, 64 k-points): 2.7 min (bands at 2 k-points) and 2.9 min (bands at 8 k-points) on 16 vCPUs (AMD EPYC).", "Together these used 1.8 vCPU-hours."]}}